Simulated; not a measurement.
{"formula": "C14H16O3S", "space_group": "P-1", "property": "effective masses", "method": {"name": "r²SCAN+rVV10 without spin–orbit coupling or phonons, as the bare bands' conductivity masses, averaged over each edge's carriers at 300 K", "program": "The DFT code and BoltzTraP2 26.3.1"}, "notes": ["A carrier's mass is the harmonic mean over directions.", "The distance to the next band is the least at one k-point, among the states within 0.1 eV of the edge.", "Values are capped at 50 mₑ. A heavier mass is only rough, and the interpolation's noise can make it far too light.", "Coordinates of k are in the reciprocal axes of the conventional cell.", "The remaining notes are on the crystal's structure and ground state.", "In a crystal of molecules, the gap in r²SCAN+rVV10 was typically 35 to 45% narrower than by G₀W₀ in our tests."], "caution": "Some of these results are doubtful; see the notes after them.", "structure": {"cell": {"a": 5.061, "b": 7.713, "c": 16.481, "alpha": 97.39, "beta": 93.52, "gamma": 89.81}, "sites": [["C", "2i", 0.0346, 0.0754, 0.1427], ["C", "2i", 0.0351, 0.8732, 0.7794], ["C", "2i", 0.1199, 0.3062, 0.0528], ["C", "2i", 0.1712, 0.5503, 0.7098], ["C", "2i", 0.2247, 0.1507, 0.0922], ["C", "2i", 0.2416, 0.9901, 0.7642], ["C", "2i", 0.1933, 0.7146, 0.4957], ["C", "2i", 0.2798, 0.1072, 0.8361], ["C", "2i", 0.2443, 0.8467, 0.3645], ["C", "2i", 0.3977, 0.0048, 0.6988], ["C", "2i", 0.3657, 0.7276, 0.4242], ["C", "2i", 0.3817, 0.7471, 0.2207], ["C", "2i", 0.4121, 0.8635, 0.2938], ["C", "2i", 0.4656, 0.2405, 0.8458], ["H", "2i", 0.0475, 0.7984, 0.3415], ["H", "2i", 0.0039, 0.651, 0.4752], ["H", "2i", 0.1268, 0.4463, 0.6597], ["H", "2i", 0.1912, 0.578, 0.9818], ["H", "2i", 0.1489, 0.8444, 0.5267], ["H", "2i", 0.1966, 0.4948, 0.7673], ["H", "2i", 0.2149, 0.9769, 0.398], ["H", "2i", 0.2809, 0.0526, 0.0422], ["H", "2i", 0.2333, 0.6444, 0.2158], ["H", "2i", 0.353, 0.6163, 0.6989], ["H", "2i", 0.3733, 0.9135, 0.643], ["H", "2i", 0.2896, 0.6396, 0.541], ["H", "2i", 0.4059, 0.1936, 0.1284], ["H", "2i", 0.4377, 0.2218, 0.553], ["H", "2i", 0.3971, 0.5973, 0.3911], ["H", "2i", 0.4913, 0.3302, 0.9019], ["O", "2i", 0.1106, 0.0674, 0.8932], ["O", "2i", 0.1389, 0.6823, 0.9535], ["O", "2i", 0.2709, 0.4099, 0.0288], ["S", "2i", 0.1041, 0.2985, 0.2887]], "relaxed_in": "r²SCAN+rVV10", "starting_structure": "a measured one from the Crystallography Open Database"}, "values": {"electron_mass_mₑ": 7.2, "electron_masses_by_direction_mₑ": {"along a": 2.5, "at 9° from b": "over 50", "at 9° from the normal to the ab plane": "over 50"}, "electron_density_of_states_mass_mₑ": 8.4, "effective_density_of_conduction_states_at_300_K_per_cm3": 6.1e+20, "conduction_bottom_at": "zone-boundary point k = (0.5, 0, −0.5)", "distance_to_the_next_conduction_band_eV": 0.0, "hole_mass_mₑ": 7.2, "hole_masses_by_direction_mₑ": {"at 2° from b": 2.8, "at 2° from a": 18, "normal to the ab plane": "over 50"}, "hole_density_of_states_mass_mₑ": 14, "effective_density_of_valence_states_at_300_K_per_cm3": 1.3e+21, "valence_top_at": "zone-boundary point k = (0.5, 0, 0)", "distance_to_the_next_valence_band_eV": 0.0}, "ground_state": {"method": "r²SCAN+rVV10", "program": "dft", "energy_above_hull_meV_per_atom": 148, "magnetic_order": "none"}, "notes_on_the_results": {"notes": ["Electrons, whose edge lies at the zone-boundary point k = (0.5, 0, −0.5): 2.54 mₑ along a, 53 at 9° from b and 170 at 9° from the normal to the ab plane, with a harmonic mean of 7.16. Their density-of-states mass, with all bands and valleys, is 8.43 mₑ. At the edge's own wavevector, the next band lies 0.02 eV higher. Among the states within 0.1 eV of the edge, that vertical distance falls to zero.", "The valence band comes within 0.02 eV of its top at the zone-boundary point k = (0.5, 0, −0.5) too.", "Holes, whose edge lies at the zone-boundary point k = (0.5, 0, 0): 2.79 mₑ at 2° from b, 17.8 at 2° from a and 610 normal to the ab plane, with a harmonic mean of 7.20. Their band comes within 0.02 eV of that edge at the zone-boundary point k = (0.5, 0, −0.5), where the gap counts as direct. Their density-of-states mass, with all bands and valleys, is 14.2 mₑ. At the edge's own wavevector, the next band lies 0.01 eV lower. Among the states within 0.1 eV of the edge, that vertical distance falls to zero.", "HSE06 puts the valence top at Γ, so the holes' masses may differ from these.", "The remaining notes are on the crystal's structure and ground state.", "Its volume ends 9% smaller than in the measured structure from which it began. The calculation leaves out thermal and zero-point expansion."], "on_the_method": {"known_error": "We have no test on crystals of molecules or on bands as narrow as its electrons' and holes', whose masses depend strongly on the functional, and whose real carriers often hop as small polarons."}}, "run_times": {"this_property": ["r²SCAN+rVV10 single point with band energies, 5 runs (68 atoms, 18 k-points): from 7 s (bands at 2 k-points) to 55 s (bands at 320 k-points) on 16 vCPUs (AMD EPYC), summing to 2.8 min.", "BoltzTraP2, band interpolation and Boltzmann transport (68 atoms, 7 bands, 310 irreducible k-points): 3 s on 4 vCPUs (AMD EPYC).", "Together these used 44 vCPU-minutes."]}}